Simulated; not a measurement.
{"material": "BaTiO₃/PbTi₀.₅Ge₀.₅O₃ on BaTiO₃(001)", "family": "junctions of perovskite oxides", "design": {"substrate": "BaTiO3", "face": "001", "first": "BaTiO3", "second": "PbTi0.5Ge0.5O3"}, "junction": "BaTiO₃/PbTi₀.₅Ge₀.₅O₃ on BaTiO₃(001)", "structure": "perovskite", "substrate": "BaTiO₃", "face": "(001)", "method": {"program": "dft", "version": "0.2.0 for most permittivities and relaxations of superlattices", "settings": "PAW at 520 eV. Each layer is relaxed in r²SCAN as a strained bulk crystal. Its band edges are those of a dielectric-dependent hybrid, which is PBE0 with its share of exact exchange set once to the inverse of the layer's electronic permittivity in r²SCAN. r²SCAN adds the shifts from a finer k-mesh and from spin–orbit coupling. The potentials at the atoms of an r²SCAN superlattice line up the two layers, whose middles are held while the interfaces relax, and the barriers are the mean of its two interfaces'."}, "check_against_measurements": {"summary": "The barrier for holes was compared with five measured junctions (Schafranek et al., 2011; Treske et al., 2015; Baniecki et al., 2017; Kim et al., 2019; Hoffmann et al., 2026), which are too few for a verdict. Two of the five are photoemission values that their authors think 0.3 and 0.4 eV too small, and two more junctions were left out since laboratories disagree. Its mean error was 0.58 eV in a value, more than the measured values' mean size of 0.34 eV, and 0.43 eV in a change between two junctions, which beats predicting no change (0.73 eV) only through one of the five. Two barriers calculated as 1.1 eV were measured as 0.16 and 0.30 eV, and one calculated as −0.54 eV as 0.15 eV. HSE06, which hadn't been chosen beforehand, did better on the same five, with 0.37 eV in a value and 0.16 eV in a change. The barrier for electrons did worse than predicting no change, with a mean error of 1.2 eV on six junctions, whose values were derived from valence offsets and gaps, or from tunnelling fits that their authors call underestimates (Kim et al., 2017 and 2019; Cho et al., 2021). Alloys and the gaps are unchecked.", "properties": {"barrier for holes": {"bar": "missed, with too few cases, an error in a change of 0.43 eV, against a bar of 0.35 and 0.73 for predicting no change, and an error in a value of 0.58 eV, against a bar of 0.17", "least_change_taken_as_resolved": "0.75 eV"}}, "failed": {"barrier for electrons": "an error in a change of 0.83 eV, against a bar of 0.13 and 0.27 for predicting no change"}}, "warnings": "An alloy is one small ordered cell, the interfaces are undoped, and the atoms don't vibrate. Whether a layer could be grown, or would relax its strain, separate or take another structure, is untested. Each bulk layer keeps a centre of inversion, so a ferroelectric is calculated unpolarised. The superlattice's free planes can polarise. In five junctions with a titanate, barring their moves in the plane changed the r²SCAN line-up by up to 0.05 eV. Relaxed in the DFT code's r²SCAN, eleven alloys' lattice constants lay from 0.1% below to 0.8% above the interpolated ones, so an alloy's strains can be out by that much. Two B cations in equal amounts are in rock-salt order, whose gap may be far from a random alloy's. The layers share an AO plane at one interface and a BO₂ plane at the other, and the barriers are the mean of the two. Those planes leave no charge even where the cations' valences differ, so any electron gas is left out.", "definitions": "The barrier for electrons is the second layer's conduction edge less the first's, and that for holes is the first's valence edge less the second's. Of the four methods, the last is the result, and the only one that the check against measurements speaks of. The substrate only sets the lattice in the plane. Strain is positive under tension, against a lattice that in an alloy is interpolated linearly between calculated ones.", "barriers_from_the_first_layer_into_the_second_eV": {"r²SCAN": {"electrons": 0.775, "holes": -0.738}, "HSE06": {"electrons": 0.929, "holes": -1.003}, "dielectric-dependent hybrid": {"electrons": 0.855, "holes": -0.986}, "that hybrid with spin–orbit coupling": {"electrons": 0.826, "holes": -0.973}}, "calculated_alignment": "staggered (type II)", "layers": [{"material": "BaTiO₃", "is_an_ordered_model_of_an_alloy": false, "strains_along_the_cell_vectors_in_the_plane_percent": [0.0, 0.0], "principal_strains_in_the_plane_percent": [0.0, 0.0], "strain_along_the_growth_percent": -0.01, "mean_bonds_A": {"Ti–O": 1.997}, "mean_B_O_B_angles_degrees": {"in the plane": 180.0, "across the plane": 180.0}, "electronic_permittivity_r2scan": 6.04, "share_of_exact_exchange": 0.165, "orbitals_of_the_edges_r2scan": {"valence": {"O 2p": 1.0}, "conduction": {"Ti 3d": 1.0}}, "gap_eV": {"r²SCAN": 2.173, "HSE06": 3.222, "dielectric-dependent hybrid": 3.203, "that hybrid with spin–orbit coupling": 3.187}, "structure_before_relaxing_A": {"symbols": ["O", "O", "O", "O", "O", "O", "O", "O", "O", "O", "O", "O", "Ti", "Ti", "Ti", "Ti", "Ba", "Ba", "Ba", "Ba"], "cell": [[5.649, 0.0, 0.0], [0.0, 5.649, 0.0], [0.0, 0.0, 7.988]], "positions": [[1.271025, 1.553475, -0.199722], [4.095525, 1.271025, 0.199722], [1.553475, 4.377975, -0.199722], [4.377975, 4.095525, 0.199722], [0.282418, 0.0, 1.997], [2.542082, 2.8245, 1.997], [1.271025, 1.553475, 4.193722], [4.095525, 1.271025, 3.794278], [1.553475, 4.377975, 4.193722], [4.377975, 4.095525, 3.794278], [-0.282418, 0.0, 5.991], [3.106918, 2.8245, 5.991], [0.0, 0.0, 0.0], [2.8245, 2.8245, 0.0], [0.0, 0.0, 3.994], [2.8245, 2.8245, 3.994], [2.8245, 0.0, 1.997], [0.0, 2.8245, 1.997], [2.8245, 0.0, 5.991], [0.0, 2.8245, 5.991]]}, "structure_after_relaxing_A": {"symbols": ["O", "O", "O", "O", "O", "O", "O", "O", "O", "O", "O", "O", "Ti", "Ti", "Ti", "Ti", "Ba", "Ba", "Ba", "Ba"], "cell": [[5.649, 0.0, 0.0], [0.0, 5.649, 0.0], [0.0, 0.0, 7.987592]], "positions": [[1.412402, 1.412211, 7.987475], [4.236902, 1.412289, 0.000116], [1.412098, 4.236711, 7.987475], [4.236598, 4.236789, 0.000116], [0.000198, -4.3e-05, 1.996898], [2.824302, 2.824457, 1.996898], [1.412402, 1.412211, 3.993912], [4.236902, 1.412289, 3.99368], [1.412098, 4.236711, 3.993912], [4.236598, 4.236789, 3.99368], [5.648802, 4.3e-05, 5.990694], [2.824698, 2.824543, 5.990694], [0.0, 0.0, -0.0], [2.8245, 2.8245, -0.0], [-0.0, 0.0, 3.993796], [2.8245, 2.8245, 3.993796], [2.824537, -9e-06, 1.996898], [-3.7e-05, 2.824491, 1.996898], [2.824463, 9e-06, 5.990694], [3.7e-05, 2.824509, 5.990694]]}}, {"material": "PbTi₀.₅Ge₀.₅O₃", "is_an_ordered_model_of_an_alloy": true, "strains_along_the_cell_vectors_in_the_plane_percent": [2.75, 2.75], "principal_strains_in_the_plane_percent": [2.75, 2.75], "strain_along_the_growth_percent": -2.42, "mean_bonds_A": {"Ti–O": 1.995, "Ge–O": 1.932}, "mean_B_O_B_angles_degrees": {"in the plane": 179.9, "across the plane": 179.9}, "electronic_permittivity_r2scan": 6.65, "share_of_exact_exchange": 0.15, "orbitals_of_the_edges_r2scan": {"valence": {"O 2p": 0.714, "Pb 6s": 0.282}, "conduction": {"O 2p": 0.052, "Ti 3d": 0.897, "Pb 6p": 0.051}}, "gap_eV": {"r²SCAN": 2.21, "HSE06": 3.147, "dielectric-dependent hybrid": 3.073, "that hybrid with spin–orbit coupling": 3.041}, "structure_before_relaxing_A": {"symbols": ["O", "O", "O", "O", "O", "O", "O", "O", "O", "O", "O", "O", "Ti", "Ge", "Ge", "Ti", "Pb", "Pb", "Pb", "Pb"], "cell": [[5.649, 0.0, 0.0], [0.0, 5.649, 0.0], [0.0, 0.0, 7.649628]], "positions": [[1.271025, 1.553475, -0.191249], [4.095525, 1.271025, 0.191249], [1.553475, 4.377975, -0.191249], [4.377975, 4.095525, 0.191249], [0.282437, 0.0, 1.912407], [2.542063, 2.8245, 1.912407], [1.271025, 1.553475, 4.016063], [4.095525, 1.271025, 3.633565], [1.553475, 4.377975, 4.016063], [4.377975, 4.095525, 3.633565], [-0.282437, 0.0, 5.737221], [3.106937, 2.8245, 5.737221], [0.0, 0.0, 0.0], [2.8245, 2.8245, 0.0], [0.0, 0.0, 3.824814], [2.8245, 2.8245, 3.824814], [2.8245, 0.0, 1.912407], [0.0, 2.8245, 1.912407], [2.8245, 0.0, 5.737221], [0.0, 2.8245, 5.737221]]}, "structure_after_relaxing_A": {"symbols": ["O", "O", "O", "O", "O", "O", "O", "O", "O", "O", "O", "O", "Ti", "Ge", "Ge", "Ti", "Pb", "Pb", "Pb", "Pb"], "cell": [[5.649, 0.0, 0.0], [0.0, 5.649, 0.0], [-0.000104, 0.0, 7.58675]], "positions": [[1.434321, 1.434467, 7.585048], [4.214557, 1.434435, 0.001693], [1.434339, 4.214565, 7.585058], [4.214575, 4.214533, 0.001702], [0.002069, -8.2e-05, 1.928448], [2.822379, 2.824418, 1.864928], [1.390005, 1.390065, 3.795068], [4.258873, 1.390033, 3.791673], [1.390023, 4.258967, 3.795077], [4.258891, 4.258935, 3.791682], [5.646827, 8.2e-05, 5.658303], [2.826517, 2.824582, 5.721823], [0.0, -0.0, 0.0], [2.8245, 2.8245, 0.0], [-5.2e-05, -0.0, 3.793375], [2.824448, 2.8245, 3.793375], [2.824678, -0.000283, 1.896657], [-0.00023, 2.824217, 1.896719], [2.824218, 0.000283, 5.690094], [0.000126, 2.824783, 5.690032]]}}], "superlattice": {"thicknesses_A": {"BaTiO₃": 22.0, "PbTi₀.₅Ge₀.₅O₃": 24.7}, "atoms_held": [1, 3, 6, 8, 11, 14, 17, 20, 23, 26, 29, 31, 34, 36, 39, 42, 45, 48, 51, 53, 56, 59, 63, 66, 70, 73, 76, 79, 82, 85, 89, 92, 95, 98, 102, 105, 108, 111, 115, 118], "structure_before_relaxing_A": {"symbols": ["O", "O", "O", "O", "O", "O", "O", "O", "O", "O", "O", "O", "O", "O", "O", "O", "O", "O", "O", "O", "O", "O", "O", "O", "O", "O", "O", "O", "O", "O", "O", "O", "O", "Ti", "Ti", "Ti", "Ti", "Ti", "Ti", "Ti", "Ti", "Ti", "Ti", "Ti", "Ba", "Ba", "Ba", "Ba", "Ba", "Ba", "Ba", "Ba", "Ba", "Ba", "Ba", "O", "O", "O", "O", "O", "O", "O", "O", "O", "O", "O", "O", "O", "O", "O", "O", "O", "O", "O", "O", "O", "O", "O", "O", "O", "O", "O", "O", "O", "O", "O", "O", "O", "O", "O", "O", "O", "O", "O", "Ti", "Ti", "Ti", "Ge", "Ge", "Ge", "Ge", "Ge", "Ge", "Ge", "Ti", "Ti", "Ti", "Pb", "Pb", "Pb", "Pb", "Pb", "Pb", "Pb", "Pb", "Pb", "Pb", "Pb", "Pb", "Pb"], "cell": [[5.649, 0.0, 0.0], [0.0, 5.649, 0.0], [-0.000338, 0.0, 46.622816]], "positions": [[1.412064, 1.412211, 46.622699], [1.412402, 1.412211, 7.987475], [1.412402, 1.412211, 15.975067], [4.236902, 1.412289, 7.987708], [4.236902, 1.412289, 15.9753], [1.41176, 4.236711, 46.622699], [1.412098, 4.236711, 7.987475], [1.412098, 4.236711, 15.975067], [4.236598, 4.236789, 7.987708], [4.236598, 4.236789, 15.9753], [0.000198, 5.648957, 1.996898], [0.000198, 5.648957, 9.98449], [0.000198, 5.648957, 17.972082], [2.824302, 2.824457, 1.996898], [2.824302, 2.824457, 9.98449], [2.824302, 2.824457, 17.972082], [1.412402, 1.412211, 3.993912], [1.412402, 1.412211, 11.981504], [1.412402, 1.412211, 19.969096], [4.236902, 1.412289, 3.99368], [4.236902, 1.412289, 11.981272], [4.236902, 1.412289, 19.968864], [1.412098, 4.236711, 3.993912], [1.412098, 4.236711, 11.981504], [1.412098, 4.236711, 19.969096], [4.236598, 4.236789, 3.99368], [4.236598, 4.236789, 11.981272], [4.236598, 4.236789, 19.968864], [5.648802, 4.3e-05, 5.990694], [5.648802, 4.3e-05, 13.978286], [2.824698, 2.824543, 5.990694], [2.824698, 2.824543, 13.978286], [2.824698, 2.824543, 21.965878], [-0.0, -0.0, 0.0], [-0.0, -0.0, 7.987592], [-0.0, -0.0, 15.975184], [2.8245, 2.8245, 7.987592], [2.8245, 2.8245, 15.975184], [-0.0, -0.0, 3.993796], [-0.0, -0.0, 11.981388], [-0.0, -0.0, 19.96898], [2.8245, 2.8245, 3.993796], [2.8245, 2.8245, 11.981388], [2.8245, 2.8245, 19.96898], [2.824537, 5.648991, 1.996898], [2.824537, 5.648991, 9.98449], [2.824537, 5.648991, 17.972082], [5.648963, 2.824491, 1.996898], [-3.7e-05, 2.824491, 9.98449], [-3.7e-05, 2.824491, 17.972082], [2.824463, 9e-06, 5.990694], [2.824463, 9e-06, 13.978286], [3.7e-05, 2.824509, 5.990694], [3.7e-05, 2.824509, 13.978286], [3.7e-05, 2.824509, 21.965878], [1.434399, 1.434467, 23.860863], [1.434295, 1.434467, 31.447613], [1.434191, 1.434467, 39.034363], [4.214531, 1.434435, 23.864258], [4.214427, 1.434435, 31.451008], [4.214323, 1.434435, 39.037758], [4.214557, 1.434435, 0.001693], [1.434417, 4.214565, 23.860873], [1.434313, 4.214565, 31.447623], [1.434209, 4.214565, 39.034373], [4.214549, 4.214533, 23.864267], [4.214445, 4.214533, 31.451017], [4.214341, 4.214533, 39.037767], [4.214575, 4.214533, 0.001702], [0.002043, 5.648918, 25.791013], [0.001939, 5.648918, 33.377763], [0.001835, 5.648918, 40.964513], [2.822353, 2.824418, 25.727493], [2.822249, 2.824418, 33.314243], [2.822145, 2.824418, 40.900993], [1.389979, 1.390065, 27.657633], [1.389875, 1.390065, 35.244383], [1.389771, 1.390065, 42.831133], [4.258847, 1.390033, 27.654238], [4.258743, 1.390033, 35.240988], [4.258639, 1.390033, 42.827738], [1.389997, 4.258967, 27.657642], [1.389893, 4.258967, 35.244392], [1.389789, 4.258967, 42.831142], [4.258865, 4.258935, 27.654247], [4.258761, 4.258935, 35.240997], [4.258657, 4.258935, 42.827747], [5.646905, 8.2e-05, 21.934118], [5.646801, 8.2e-05, 29.520868], [5.646697, 8.2e-05, 37.107618], [5.646593, 8.2e-05, 44.694368], [2.826491, 2.824582, 29.584388], [2.826387, 2.824582, 37.171138], [2.826283, 2.824582, 44.757888], [-2.6e-05, -0.0, 23.862565], [-0.00013, -0.0, 31.449315], [-0.000234, -0.0, 39.036065], [2.824474, 2.8245, 23.862565], [2.82437, 2.8245, 31.449315], [2.824266, 2.8245, 39.036065], [2.8245, 2.8245, -0.0], [-7.8e-05, -0.0, 27.65594], [-0.000182, -0.0, 35.24269], [-0.000286, -0.0, 42.82944], [2.824422, 2.8245, 27.65594], [2.824318, 2.8245, 35.24269], [2.824214, 2.8245, 42.82944], [2.824652, 5.648717, 25.759222], [2.824548, 5.648717, 33.345972], [2.824444, 5.648717, 40.932722], [5.648744, 2.824217, 25.759284], [5.64864, 2.824217, 33.346034], [5.648536, 2.824217, 40.932784], [2.824296, 0.000283, 21.965909], [2.824192, 0.000283, 29.552659], [2.824088, 0.000283, 37.139409], [2.823984, 0.000283, 44.726159], [0.0001, 2.824783, 29.552597], [-4e-06, 2.824783, 37.139347], [-0.000108, 2.824783, 44.726097]]}, "structure_after_relaxing_A": {"symbols": ["O", "O", "O", "O", "O", "O", "O", "O", "O", "O", "O", "O", "O", "O", "O", "O", "O", "O", "O", "O", "O", "O", "O", "O", "O", "O", "O", "O", "O", "O", "O", "O", "O", "Ti", "Ti", "Ti", "Ti", "Ti", "Ti", "Ti", "Ti", "Ti", "Ti", "Ti", "Ba", "Ba", "Ba", "Ba", "Ba", "Ba", "Ba", "Ba", "Ba", "Ba", "Ba", "O", "O", "O", "O", "O", "O", "O", "O", "O", "O", "O", "O", "O", "O", "O", "O", "O", "O", "O", "O", "O", "O", "O", "O", "O", "O", "O", "O", "O", "O", "O", "O", "O", "O", "O", "O", "O", "O", "O", "Ti", "Ti", "Ti", "Ge", "Ge", "Ge", "Ge", "Ge", "Ge", "Ge", "Ti", "Ti", "Ti", "Pb", "Pb", "Pb", "Pb", "Pb", "Pb", "Pb", "Pb", "Pb", "Pb", "Pb", "Pb", "Pb"], "cell": [[5.649, 0.0, 0.0], [0.0, 5.649, 0.0], [-0.000338, 0.0, 46.622816]], "positions": [[1.495175, 1.424373, 46.649716], [1.412402, 1.412211, 7.987475], [1.356755, 1.393279, 15.975413], [4.236902, 1.412289, 7.987708], [4.181569, 1.43128, 15.97686], [1.494871, 4.224549, 46.649716], [1.412098, 4.236711, 7.987475], [1.356451, 4.255643, 15.975413], [4.236598, 4.236789, 7.987708], [4.181265, 4.217798, 15.97686], [0.015573, 5.648957, 2.003461], [0.000198, 5.648957, 9.98449], [0.001199, 5.648957, 17.969849], [2.860093, 2.824457, 1.9526], [2.824302, 2.824457, 9.98449], [2.822922, 2.824457, 17.976182], [1.472081, 1.437955, 3.991863], [1.412402, 1.412211, 11.981504], [1.459323, 1.432228, 19.956585], [4.293285, 1.392471, 3.997134], [4.236902, 1.412289, 11.981272], [4.290184, 1.391468, 19.963024], [1.471777, 4.210967, 3.991863], [1.412098, 4.236711, 11.981504], [1.459019, 4.216694, 19.956585], [4.292981, 4.256607, 3.997134], [4.236598, 4.236789, 11.981272], [4.28988, 4.25761, 19.963024], [5.665241, 4.3e-05, 5.997964], [5.648802, 4.3e-05, 13.978286], [2.838333, 2.824543, 5.982351], [2.824698, 2.824543, 13.978286], [2.824223, 2.824543, 21.959866], [-0.12394, -0.0, 0.025959], [0.0, 0.0, 7.987592], [0.101735, -0.0, 15.974594], [2.8245, 2.8245, 7.987592], [2.924693, 2.8245, 15.983404], [-0.113362, 0.0, 3.990584], [0.0, 0.0, 11.981388], [-0.0748, 0.0, 19.949864], [2.720979, 2.8245, 3.994071], [2.8245, 2.8245, 11.981388], [2.721821, 2.8245, 19.974391], [2.779316, 5.648991, 1.993679], [2.824537, 5.648991, 9.98449], [2.829288, 5.648991, 17.990348], [5.633721, 2.824491, 1.980597], [-3.7e-05, 2.824491, 9.98449], [-0.000652, 2.824491, 17.970826], [2.806615, 9e-06, 5.99834], [2.824463, 9e-06, 13.978286], [-0.015097, 2.824509, 5.997238], [3.7e-05, 2.824509, 13.978286], [-0.009606, 2.824509, 21.93199], [1.434682, 1.421867, 23.846675], [1.434295, 1.434467, 31.447613], [1.504323, 1.414893, 39.031802], [4.157855, 1.427454, 23.874266], [4.214427, 1.434435, 31.451008], [4.270644, 1.42544, 39.027636], [4.271467, 1.409268, 0.0381], [1.4347, 4.227165, 23.846685], [1.434313, 4.214565, 31.447623], [1.504341, 4.234139, 39.031812], [4.157873, 4.221514, 23.874275], [4.214445, 4.214533, 31.451017], [4.270662, 4.223528, 39.027645], [4.271485, 4.2397, 0.038109], [0.01026, 5.648918, 25.793078], [0.001939, 5.648918, 33.377763], [0.105401, 5.648918, 40.989087], [2.837751, 2.824418, 25.732423], [2.822249, 2.824418, 33.314243], [2.930611, 2.824418, 40.898599], [1.418987, 1.393887, 27.676352], [1.389875, 1.390065, 35.244383], [1.470466, 1.404327, 42.845491], [4.322684, 1.393031, 27.639097], [4.258743, 1.390033, 35.240988], [4.357769, 1.426971, 42.840986], [1.419005, 4.255145, 27.676361], [1.389893, 4.258967, 35.244392], [1.470484, 4.244705, 42.8455], [4.322702, 4.255937, 27.639106], [4.258761, 4.258935, 35.240997], [4.357787, 4.221997, 42.840995], [5.624011, 8.2e-05, 21.944931], [5.69341, 8.2e-05, 29.523563], [5.646697, 8.2e-05, 37.107618], [5.756542, 8.2e-05, 44.693663], [2.888908, 2.824582, 29.583797], [2.826387, 2.824582, 37.171138], [2.935593, 2.824582, 44.801057], [0.189262, 0.0, 23.87041], [-0.00013, 0.0, 31.449315], [-0.117339, 0.0, 39.029197], [2.851313, 2.8245, 23.846185], [2.82437, 2.8245, 31.449315], [2.734089, 2.8245, 39.042094], [2.729253, 2.8245, 0.045583], [-0.038216, 0.0, 27.660112], [-0.000182, 0.0, 35.24269], [-0.126838, -0.0, 42.842231], [2.63776, 2.8245, 27.651399], [2.824318, 2.8245, 35.24269], [2.667289, 2.8245, 42.851058], [2.98911, 5.648717, 25.728759], [2.824548, 5.648717, 33.345972], [2.593882, 5.648717, 40.892267], [5.451612, 2.824217, 25.82133], [5.64864, 2.824217, 33.346034], [5.415968, 2.824217, 40.989127], [2.996328, 0.000283, 21.993041], [2.746911, 0.000283, 29.588233], [2.824088, 0.000283, 37.139409], [2.593943, 0.000283, 44.795016], [-0.193584, 2.824783, 29.545685], [-4e-06, 2.824783, 37.139347], [-0.228485, 2.824783, 44.697631]]}}, "run_times": ["r²SCAN relaxation of a strained layer in the DFT code, 4 runs (20 atoms): 22 to 111 s each on 16 vCPUs (AMD EPYC, Intel Xeon).", "r²SCAN bands and permittivity of a strained layer in the DFT code, 2 runs (20 atoms): 106 to 168 s each on 16 vCPUs (AMD EPYC, Intel Xeon).", "r²SCAN, HSE06, dielectric-dependent hybrid and spin–orbit levels of a strained layer in the DFT code, 2 runs (20 atoms): 122 to 172 s each on 16 vCPUs (AMD EPYC, Intel Xeon).", "r²SCAN relaxation of the superlattice (120 atoms): 595 s on 16 vCPUs (AMD EPYC)."]}